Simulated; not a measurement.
{"formula": "LaNiIrO6", "space_group": "P312", "property": "core-level shift in X-ray photoemission", "of": {"line": "Ni 2p", "reference": "NiAl, in space group 221"}, "method": {"name": "r²SCAN without a U or spin–orbit coupling, with a core electron lifted to the lowest empty level on one atom in a supercell of 72 atoms, and the valence electrons relaxed (ΔSCF). Our own script subtracts the reference crystal's result", "program": "VASP 6.6.1, with our DFT code and pydefect 0.10.1 for a charged supercell's images", "known_error": "Our only tests on magnets were ten lines of Fe, Co, Ni, NiO, Co₃Sn₂S₂, CuBi₂O₄ and VN (to which r²SCAN gives moments), of which divalent Cu's lay 1.9 eV below the measured one with the electron lifted as here, and the others from 0.7 below to 0.4 above, while in ionic oxides without moments most lines were about 1 eV too high."}, "notes": ["Counted from the valence band's top, as the known error's measurements of such crystals are too, a shift tells as much of that top as of the atom's charge. Counted from the Fermi level, as most spectra are, the line would lie higher by up to that top's real distance from the conduction band. The top is r²SCAN's, whose error differs between kinds of state, so a small shift between two crystals with unlike tops may be the functional's.", "A positive shift is a higher binding energy than the reference's. The initial-state part is from the level's depth in the ground state, and the screening part is positive where the hole is screened less well than in the reference. Satellites, vibrations and surfaces are left out.", "The reference was calculated at its measured structure.", "The remaining notes are on the crystal's structure and ground state.", "With spin–orbit coupling a gap in r²SCAN+U is usually too narrow, so it needn't be nearer the real one than the gap without.", "The magnetic orders were compared without spin–orbit coupling, which is strong on Ir, and can change which is lowest.", "r²SCAN+U can choose the wrong magnetic order, or give one to a crystal that really has none."], "caution": "The crystal's structure or ground state is in some doubt; see the notes after the results.", "structure": {"cell": {"a": 5.102, "c": 5.193}, "sites": [["La", "1a", 0, 0, 0], ["Ni", "1d", "1/3", "2/3", 0.5], ["Ir", "1f", "2/3", "1/3", 0.5], ["O", "6l", 0.3718, 0.0044, 0.7056]], "relaxed_in": "r²SCAN+U (U = 2.4 eV on Ni)", "starting_structure": "a calculated one from the Alexandria database"}, "values": {"binding_energy_from_the_valence_band_top_eV": 853.51, "binding_energy_shift_eV": 0.71, "initial_state_part_eV": 0.72, "screening_part_eV": -0.01, "counted_from": "the valence band's top", "reference_counted_from": "the Fermi level"}, "ground_state": {"method": "r²SCAN+U", "program": "our DFT code", "energy_above_hull_meV_per_atom": 42, "magnetic_order": "antiferromagnetic", "kind_of_order_is_decided_in_this_method": false}, "notes_on_the_results": {"notes": ["The spins were started in the crystal's antiferromagnetic order, but without its U. The reference, NiAl, is calculated with no moments allowed, so any shift includes what the moments themselves do. The calculated moment on Ni, if it is real, would split the line into a multiplet. That is left out, since the level is averaged over both spins, so a spectrum's tallest peak may lie elsewhere. The hole changes its atom's valence moment from 0.8 to 0.1 μB. A real line then has satellites, and this is the energy of its best screened part.", "In r²SCAN, whose gaps are usually too narrow, the hole pulls an empty level down to the valence band, and electrons fall into it. That makes the energy less sure than usual. With the core electron taken out, the supercell's charge then spreads through that band, and a point charge's correction for its periodic images doesn't apply. So the energy is a neutral supercell's, in which the core electron stays, and which has no such correction. That stands for photoemission with the lowered level filled, since taking an electron from the valence band's top, far from the hole, costs nothing on this scale. If a real hole pulls such a level down too, its line has satellites, and this is the energy of its best screened part.", "The level's depth is from the crystal's own cell, and the screening part from two runs of the supercell with the same settings, with the hole and without. There the hole's atom is a species of its own, and the others may have softer PAW files. The neutral supercell was run beside a charged one, and is taken since its energy is lower than that one's with the correction. Its valence band's top is placed by a further run of the crystal's own cell, with the other atoms' PAW files.", "The remaining notes are on the crystal's structure and ground state.", "The magnetic order is undecided, since the states that were compared may fill their orbitals differently.", "In its magnetic order, a distortion strains the crystal by up to 1.6% and shifts atoms by up to 0.06 Å, which is averaged out in the structure that is given.", "The crystal has moments on Ir, which has no U, and in our tests on such compounds the gap in r²SCAN+U was typically a third of HSE06's."]}, "run_times": {"this_property": ["Our DFT code, PBEsol+U DFPT permittivity and Born charges with their ground state (18 atoms, 150 k-points, further k-points of its own for the field's response, spin-polarised): 2.0 min on 16 vCPUs (AMD EPYC).", "pydefect, image-charge correction: 2 s on 4 vCPUs (AMD EPYC).", "Its runs, timed or not, include those on its reference."]}}